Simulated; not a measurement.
{"formula": "CuGaAl4Se8", "space_group": "P-42m", "property": "relaxed structure and formation energy", "method": {"name": "r²SCAN", "program": "dft", "known_error": "On compounds other than oxides and halides in our tests, it missed measured formation enthalpies by 0.06 eV per atom and volumes by 1.6% on average. Its competing phases and elements may have used any of our builds. Put on one zero, their energies agreed within 0.13 meV per atom in nine of ten, but about one magnetic run in fifty ended in another state."}, "notes": ["A learned potential took the relaxation's first steps, and DFT finished it. No distortion of lower symmetry was looked for, except any that an order of spins or orbitals brings, so the crystal may be unstable against one.", "The hull is built from a list of measured and predicted phases of these elements, in the same method. Most of those were relaxed by a learned potential and then loosely by DFT, which in a few left the potential's cell as it was.", "In our tests the cohesive energies of 22 transition metals missed by 0.4 eV per atom on average, and a compound carries its elements' errors in proportion.", "A label such as Se1 counts that element's sites, in the structure's order.", "The formation energy is relative to fcc Cu, α-Ga, fcc Al and trigonal Se.", "Our list of phases has no other structure of this formula, so none was compared.", "r²SCAN puts Cu's and Ag's filled d levels too high, so such a compound's gap is typically 0.6 to 1.1 eV too narrow, and can close."], "structure": {"cell": {"a": 5.458, "c": 11.204}, "sites": [["Cu", "1a", 0, 0, 0], ["Ga", "1b", 0.5, 0.5, 0.5], ["Al", "4m", 0, 0.5, 0.246], ["Se", "4n", 0.2366, 0.2366, 0.382], ["Se", "4n", 0.2573, 0.2573, 0.876]], "relaxed_in": "r²SCAN", "before_relaxation": {"source": "a calculated one, made by putting other elements into a structure from the Materials Project or the Crystallography Open Database and relaxing it with the learned potential PET-OMat", "space_group": "P-42m", "cell": {"a": 5.508, "c": 11.293}, "sites": [["Cu", "1a", 0, 0, 0], ["Ga", "1b", 0.5, 0.5, 0.5], ["Al", "4m", 0, 0.5, 0.2461], ["Se", "4n", 0.2341, 0.2341, 0.3821], ["Se", "4n", 0.2586, 0.2586, 0.8764]]}}, "values": {"formation_energy_eV_per_atom": -0.874, "energy_above_hull_meV_per_atom": 9, "cohesive_energy_eV_per_atom": 3.83, "band_gap_eV": 1.29, "gap_is_direct": false, "least_direct_gap_eV": 1.42, "density_g_per_cm3": 4.34, "volume_Å3_per_atom": 23.84, "magnetic_order": "none", "dimensions_of_bonding": 3, "is_polar": false, "nearest_neighbours_Å": {"Al–Se": 2.37, "Cu–Se": 2.42, "Ga–Se": 2.43}, "neighbours": {"Cu": "4 Se at 2.42 Å [CuSe₄ tetrahedron]", "Ga": "4 Se at 2.43 Å [GaSe₄ tetrahedron, angles 107 to 114°]", "Al": "4 Se (2 at 2.37 and 2 at 2.46 Å) [AlSe₄ tetrahedron, angles 104 to 112°]", "Se1": "1 Ga at 2.43 Å and 2 Al at 2.46 Å", "Se2": "2 Al at 2.37 Å and 1 Cu at 2.42 Å"}, "shortest_distances_of_other_pairs_Å": {"Al–Al": 3.86, "Cu–Al": 3.88, "Ga–Al": 3.94}, "lowest_mixture_of_other_formulas": [{"formula": "Al2Se3", "space_group": "Cc", "share_of_atoms": 0.714, "formation_energy_eV_per_atom": -1.006, "structure_is_from": "the Materials Project"}, {"formula": "CuGaSe2", "space_group": "I-42d", "share_of_atoms": 0.286, "formation_energy_eV_per_atom": -0.575, "structure_is_from": "the Materials Project"}], "energy_above_that_mixture_meV_per_atom": 9}, "notes_on_the_results": {"notes": ["Through its 4 Se, Cu shares corners with 8 Al. Through its 4 Se, Ga shares corners with 8 Al. Through its 4 Se, Al shares corners with 2 Cu, 2 Ga and 4 Al (Al–Se–Al 103 to 109°).", "No moments survive from a start with parallel spins.", "The band gap is indirect, from A to Γ. The least direct gap lies at M."]}, "run_times": {"relaxation_and_ground_state": ["The learned potential PET-MAD, first guess at the structure, which DFT may not use (14 atoms): 16 s on 4 vCPUs (AMD EPYC).", "r²SCAN single point, 2 runs (14 atoms): 64 s (128 k-points) and 95 s (32 k-points, spin-polarised) on 4 vCPUs (Intel Xeon).", "r²SCAN relaxation (14 atoms, 32 k-points, 4 steps): 42 s on 4 vCPUs (Intel Xeon).", "r²SCAN single point with band energies, 2 runs (14 atoms, 32 k-points): 17 s (bands at 15 k-points) and 34 s (bands at 43 k-points) on 4 vCPUs (AMD EPYC).", "Together these used 18 vCPU-minutes."]}}